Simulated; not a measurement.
{"fragment": "cyclo[C(O)CCHCHCHCCHCH]", "formula": "C8H5O", "face": "Rh(100)", "about": "Part of a network of reactions for the thermal atomic layer deposition of Rh on itself. The slab was cut from the crystal at rev-vdW-DF2's lattice (a = 3.811 Å), and is 7.6 Å thick, with its lowest 60% of atoms held. In rev-vdW-DF2 its surface energy is 14% above that of the lowest face that was tried, (111). In rev-vdW-DF2's tests of this slab with Cl, CO and an adatom, a finer k-mesh than the energies' moved an energy of adsorption by up to 0.01 eV (0.6%), a wider cell (where the site was the same) by 0.007 eV (0.4%), and more held layers by 0.02 eV (1.1%), where the percentages are of those energies' mean size.", "method": "Plane-wave PAW DFT. rev-vdW-DF2 made the structures and vibrations, from starts that learned potentials proposed, and r²SCAN+rVV10, optB88-vdW and RPBE are single points on those structures. optB88-vdW is close kin to rev-vdW-DF2, so their agreement shows little, and RPBE has no dispersion, so it binds large fragments too weakly. A star marks what is adsorbed. Each fragment is alone in its cell on a clean face, where a film that grows is crowded and rough. Energies are electronic, with no zero-point energy unless they say so. The slab is Rh80, with its lowest 48 atoms held, in a cell of 1.16 nm² by 25 Å, with a dipole correction. Its k-mesh is 2×2 shifted for structures and 3×3 for energies, which are extrapolated from a Gaussian smearing of 0.2 eV. Each energy had a search for lower electronic states. rev-vdW-DF2's also tested for a magnet, and the other methods have spin only where it found one. Free molecules and solids were relaxed in rev-vdW-DF2 too, in cells and meshes of their own, and each method has one cutoff for them and the slab. Atoms count as bonded within 1.22 times the sum of their covalent radii plus 0.1 Å, and hollows of different stacking aren't told apart. Wavenumbers are with the slab held still, so by the reduced mass the stretch of a bond to one of its atoms is too low, by up to about half where that atom is much the lighter.", "search": "The learned potential PET-MAD relaxed 112 starts, which were made by docking it at random sites. It then tried 96 changes to the lowest. Another learned potential relaxed 144 more starts. DFT relaxed 5 of the proposed structures.", "known_errors": ["Against 9 binding energies of H, O and small molecules on Ru, Rh and Ir, derived from measurements, the mean absolute error was 0.33 eV (29% of the mean size) in rev-vdW-DF2, 0.49 (43%) in r²SCAN+rVV10, 0.33 (29%) in optB88-vdW and 0.29 (25%) in RPBE. In rev-vdW-DF2, all of them were too strong. RPBE's error is mostly that of NH₃ and two alkanes, which it binds too weakly or not at all. In rev-vdW-DF2, 7 differences between them of over 0.2 eV (0.61 on average) were 25% off, and 100% had the right sign. So rev-vdW-DF2 missed our pass mark (0.2 eV and 25%, with differences under 50% off and 85% right in sign). Trends between faces are barely tested. No measured case had a halogen, a precursor or a large ligand, or was on Mo or a compound.", "A random 75 early fragments were searched again, about three times as hard and from another seed. In rev-vdW-DF2 that found a state over 0.1 eV lower (3% of a mean formation energy) in 6 of them, by at most 0.8 eV. The larger ones among them had had about 50 to 65 starts on PET-MAD, where later ones have 112."], "first_starts_that_became_something_else_on_PET-MAD": {"[O][C]1[CH][CH][C]2[CH][CH][CH][C]12*": 8, "cyclo[C(O)CCHCHCCCHCH]* + H*": 6, "cyclo[C(O)CCHCHCHCCCH]* + H*": 3, "[O][C]1[CH][CH][C]2[CH][C][CH][C]12* + H*": 2, "others": 13}, "formation_energy_eV": {"reaction": "H2O(g) + 8 CH4(g) → cyclo[C(O)CCHCHCHCCHCH]* + 14.5 H2(g)", "rev-vdW-DF2": 8.14, "r²SCAN+rVV10": 8.99, "optB88-vdW": 8.23, "RPBE": 11.46, "range": "3.32 eV, 36% of their mean size (0.85 eV without RPBE)", "signs": "agree"}, "in_rev-vdW-DF2": {"bonded": "O to 2 Rh; C to 1 Rh (×2); C to 2 Rh (×3)", "bonds_to_the_slab_Å": {"O1–Rh(s)": [2.14, 2.18], "C2–Rh(s)": [2.22], "C3–Rh(s)": [1.99, 2.08], "C6–Rh(s)": [2.13], "C8–Rh(s)": [2.21, 2.51], "C10–Rh(s)": [2.03, 2.06]}, "own_bonds_Å": {"O1–C2": 1.36, "C2–C3": 1.46, "C3–C4": 1.47, "C4–C6": 1.44, "C6–C8": 1.46, "C8–C10": 1.48, "C10–C11": 1.48, "C2–C13": 1.48, "C11–C13": 1.35}, "bader_charge_e": -0.86, "bader_charges_e": {"O1": -0.99, "C2": 0.54, "C3": -0.2, "C4": -0.07, "C6": -0.08, "C8": -0.13, "C10": -0.17, "C11": -0.02, "C13": -0.01}, "work_function_eV": {"clean": 5.37, "with_it": 4.55}, "d_band_centre_of_the_bonded_atoms_when_clean_eV": -1.69, "largest_move_of_a_slab_atom_Å": 0.18, "wavenumbers_cm-1": "117 149 176 215 261 283 294 348 385 415 454 467 487 507 566 592 673 709 733 749 791 832 890 894 906 968 1030 1066 1105 1127 1145 1231 1258 1320 1328 1345 1550 2880 2978 3040 3052 3080", "poses_and_their_eV_above_it_on_the_structures_mesh": [["O to 2 Rh; C to 1 Rh (×2); C to 2 Rh (×3)", 0.0], ["O to 1 Rh; C to 1 Rh (×6); C to 2 Rh (×2)", 0.17], ["C to 2 Rh (×2); C to 1 Rh (×5)", 0.17], ["O to 2 Rh; C to 1 Rh (×6); C to 2 Rh (×2)", 0.22], ["O to 2 Rh; C to 2 Rh (×3); C to 1 Rh (×4)", 0.38]], "structure_Å": "O1 0.00 0.00 1.65; C2 1.23 0.50 1.95; C3 2.46 -0.16 1.54; C4 3.84 -0.10 2.03; H5 4.22 -0.99 2.54; C6 4.65 1.09 2.18; H7 5.58 0.97 2.74; C8 4.25 2.44 1.82; H9 4.86 3.23 2.30; C10 2.81 2.72 1.58; C11 1.97 2.65 2.80; H12 2.07 3.44 3.56; C13 1.20 1.56 2.98; H14 0.55 1.42 3.85; Rh(s) -0.44 -1.44 0.07; Rh(s) -0.49 1.35 0.05; Rh(s) 2.19 1.37 0.16; Rh(s) 2.26 -1.44 0.02; Rh(s) 4.97 1.29 0.09; Rh(s) 4.96 4.04 0.02; Rh(s) 2.27 4.00 0.10"}, "run_times": ["a search for a fragment's poses with the learned potential PET-MAD (94 atoms): 592 s on 16 vCPUs (Intel Xeon).", "relaxations with a learned potential, and not DFT (94 atoms): 38 s on one shared H100.", "rev-vdW-DF2 relaxation of a slab, 6 runs (80 to 94 atoms): 67 to 426 s each on 16 vCPUs (AMD EPYC, Intel Xeon).", "rev-vdW-DF2 single point on a slab, with a search for lower electronic states, 3 runs (80 to 94 atoms): 36 to 509 s each on 16 vCPUs (AMD EPYC).", "r²SCAN+rVV10 single point on a slab, with a search for lower electronic states, 2 runs (80 to 94 atoms): 157 to 180 s each on 16 vCPUs (AMD EPYC).", "optB88-vdW single point on a slab, with a search for lower electronic states, 2 runs (80 to 94 atoms): 107 to 129 s each on 16 vCPUs (AMD EPYC, Intel Xeon).", "RPBE single point on a slab, with a search for lower electronic states, 2 runs (80 to 94 atoms): 69 to 153 s each on 16 vCPUs (Intel Xeon).", "rev-vdW-DF2 force constants of an adsorbate by finite differences in the DFT code, 3 runs (94 atoms): 648 to 914 s each on 16 vCPUs (AMD EPYC)."]}